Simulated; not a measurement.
{"formula": "RbTl2In3Br6", "space_group": "C2/m", "property": "orbital make-up of the electronic states", "method": {"name": "r²SCAN+rVV10, with Löwdin's projections of the states", "program": "our DFT code", "known_error": "In our tests on 61 crystals, our DFT code and VASP agreed within 0.05 eV on a centre and 1 point on a share nine times in ten, but another choice of orbitals often changes a share by 10 to 60% of itself, and typically moves a centre by 0.1 eV, or by 0.3 for an early metal's d and 0.7 for a metal's p."}, "notes": ["Our DFT code projects the states on free atoms' orbitals, made orthogonal by Löwdin's method, and our own script averages over energy, so counts and shares are approximate.", "A shell's centre is the mean energy of the middle 80% of its filled states, over all its element's atoms, and its marks are the means around their 10% and 90% points. Its count includes its share of the bonds, so a formally empty shell has one too.", "Energies are from the valence-band top, and states are counted down to −17 eV. A shell may have gaps between its marks, so its centre is a mean and needn't be a level. Weight in a distant band can pull a mark far out, and the centre too.", "The shares of the highest filled and the lowest empty state are means over any states that are degenerate with them. Those within 0.3 eV can differ, since a flatter band nearby can outweigh that state.", "The rest of the states lies in shells that aren't named, such as most elements' outer s, or in no orbital, as between the atoms. Most metals' empty p shells aren't projected on, so their neighbours' counts and shares take in part of that weight.", "These states are calculated without spin–orbit coupling, which would split Br 4p, In 5p, Rb 4p and Tl 6p.", "The remaining notes are on the crystal's structure and ground state.", "Without spin–orbit coupling, the gap in r²SCAN+rVV10 of a halide of Tl or Pb is typically about 10% too narrow.", "With spin–orbit coupling a gap in r²SCAN+rVV10 is usually too narrow, so it needn't be nearer the real one than the gap without."], "values": {"filled_shells": {"Rb 4p": {"electrons_per_atom": 6.0, "centre_eV": -10.49, "lower_mark_eV": -10.5, "upper_mark_eV": -10.4}, "Tl 6s": {"electrons_per_atom": 1.9, "centre_eV": -4.34, "lower_mark_eV": -5.4, "upper_mark_eV": -1.2}, "Tl 6p": {"electrons_per_atom": 0.8, "centre_eV": null, "lower_mark_eV": null, "upper_mark_eV": -1.3}, "In 5s": {"electrons_per_atom": 1.9, "centre_eV": -2.58, "lower_mark_eV": -4.4, "upper_mark_eV": -0.4}, "In 5p": {"electrons_per_atom": 0.8, "centre_eV": null, "lower_mark_eV": null, "upper_mark_eV": -2.0}, "Br 4p": {"electrons_per_atom": 5.4, "centre_eV": -2.51, "lower_mark_eV": -4.1, "upper_mark_eV": -1.1}}, "shares_within_0.3_eV_of_the_valence_band_top_percent": {"Br 4p": 51, "In 5s": 36, "Tl 6s": 9, "Tl 6p": 2, "In 5p": 1, "the rest": 2}, "shares_within_0.3_eV_of_the_conduction_band_bottom_percent": {"In 5p": 45, "Tl 6p": 37, "Br 4p": 3, "In 5s": 1, "Tl 6s": 1, "the rest": 14}, "shares_of_the_highest_filled_state_percent": {"Br 4p": 52, "In 5s": 34, "Tl 6s": 12, "the rest": 1}, "shares_of_the_lowest_empty_state_percent": {"In 5p": 44, "Tl 6p": 41, "Br 4p": 1, "the rest": 14}}, "structure": {"cell": {"a": 20.295, "b": 4.695, "c": 9.345, "beta": 102.39}, "sites": [["Rb", "2a", 0, 0, 0], ["Tl", "4i", 0.3325, 0, 0.6514], ["In", "2c", 0, 0, 0.5], ["In", "4i", 0.333, 0, 0.1565], ["Br", "4i", 0.1664, 0, 0.6033], ["Br", "4i", 0.171, 0, 0.1034], ["Br", "4i", 0.5018, 0, 0.2572]], "relaxed_in": "r²SCAN+rVV10", "starting_structure": "a calculated one from the Alexandria database"}, "ground_state": {"method": "r²SCAN+rVV10", "program": "our DFT code", "energy_above_hull_meV_per_atom": 60, "magnetic_order": "none"}, "notes_on_the_results": {"notes": ["Part of Tl 6p lies far down, among the s bands, which pull its lower mark down to −14.7 eV, and can pull its centre too, which comes out at −4.46 eV, so neither is given as a value.", "Part of In 5p lies far down, among the s bands, which pull its lower mark down to −14.7 eV, and can pull its centre too, which comes out at −4.34 eV, so neither is given as a value.", "The highest energy at which Rb 4p holds most of the states is −10.42 eV, and the next band begins 4.90 eV above that."]}, "run_times": {"this_property": ["Our DFT code, r²SCAN+rVV10 single point with density of states (12 atoms, 108 k-points, 864-point k-mesh for the density of states): 63 s on 16 vCPUs (Intel Xeon)."]}}